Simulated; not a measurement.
{"formula": "Y3Al5O12", "space_group": "Ia-3d", "property": "a dopant's or impurity's charge states, levels and formation energy", "of": {"defect": "Zr on Y's site"}, "series": ["Guests on Y's site in Y3Al5O12 (Ia-3d)", "Zr on Y's site in different crystals"], "results": {"r²SCAN": {"method": {"name": "r²SCAN supercell at one k-point, searched from several starting structures in PBEsol, corrected for its size, and set against HSE06's band edges, with the energies of the states that are stable or nearly so from a larger supercell of 160 atoms", "program": "VASP 6.6.1 for the supercells and the alignment of the band edges, and our DFT code for the host's permittivities, gap in HSE06 and competing phases, with our own scripts for the search, the relaxations and the size correction", "known_error": "As it's run here, against 33 measured levels of 4d and 5d metals on a site (21 in Si or Ge), this method was 0.18 eV off on average, or 14% of the gap (35% at worst), and mostly too high, where guessing mid-gap is 26% off. Any that it didn't find in the gap (5) count as at its edge. That passed our mark. As it's run here, 16 levels of single donors were 0.12 eV from measured ones on average, or 39% of their mean depth. It gave no value for 4 more, which may be the harder ones. The tests of the method as it's run here weren't blind: the calculation, and our rules for which values count, were refined after results on those cases had been seen, though nothing was fitted to them. With earlier builds and no larger supercell, a blind test missed our pass mark on 20 donors, whose depths were 0.15 eV from measured ones on average (75% of the mean depth). Formation energies were checked only for 8 interstitial 3d metals in Si, and were 0.43 eV (16%) from measured ones on average, and mostly too low.", "formation_energies": "They are VASP's, all shifted by under 0.01 eV, which is our DFT code's difference from it on single points at a charge of +1, each with its own elements. That is because VASP's PAW files here are lighter."}, "values": {"host_band_gap_in_HSE06_eV": 6.25, "stable_charges": [1, 0, -1], "transition_levels": [{"charges": "+1/0", "above_valence_band_eV": 4.97, "below_conduction_band_eV": 1.28}, {"charges": "0/-1", "above_valence_band_eV": 6.16, "below_conduction_band_eV": 0.1}], "formation_energy_with_fermi_level_at_valence_band_top_eV": {"+1": -4.21, "0": 0.76, "-1": 6.91}, "formation_energy_with_fermi_level_in_mid_gap_eV": -1.09, "growth_for_these_energies": {"favours_the_defect": "most", "chemical_potentials_from_elements_at_0_K_eV": {"Zr": -0.87, "Y": -2.3}, "in_equilibrium_with": ["solid ZrAl₂ from the Materials Project", "solid Al₂O₃ from the Materials Project", "solid ZrO₂ from the Materials Project"]}, "unpaired_electrons": {"+1": 0, "0": 1, "-1": 0}, "capture_of_a_carrier": {"charge_before": 0, "captures": "hole", "zero_phonon_line_eV": 4.97, "relaxation_energy_eV": 0.95, "mean_phonon_energy_meV": 73, "huang_rhys_factor": 13.0, "classical_barrier_to_nonradiative_capture_eV": 4.26, "emission_peak_if_radiative_eV": 4.02, "emission_width_at_300_K_eV": 0.66}}, "bader_charges": {"method": "Bader's partition of r²SCAN's density in our DFT code, on VASP's structures and spins, in units of e. They are usually much smaller than formal charges.", "by_the_cell's_charge": {"+1": {"guest": 2.71, "atom_that_it_replaces": 2.25, "nearest_neighbours": [{"element": "O", "count": 8, "mean_charge": -1.6, "in_the_perfect_crystal": -1.64}]}, "0": {"guest": 2.25, "atom_that_it_replaces": 2.25, "nearest_neighbours": [{"element": "O", "count": 8, "mean_charge": -1.63, "in_the_perfect_crystal": -1.64}]}, "−1": {"guest": 2.0, "atom_that_it_replaces": 2.25, "nearest_neighbours": [{"element": "O", "count": 8, "mean_charge": -1.65, "in_the_perfect_crystal": -1.64}]}}}, "second_code": {"method": "Our DFT code repeated the stable states in r²SCAN as single points on VASP's structures and spins, with its own PAW files and its own energies of the elements. It then searched each for a lower electronic state, with the spin free and the atoms held. The structures, the band edges, any change in a larger supercell and any hydrogen-like estimate are taken from the first calculation, so those aren't checked.", "levels_above_valence_band": {"(+1/0)": {"VASP_eV": 4.97, "dft_eV": 4.98, "difference_as_percent_of_the_gap": 0.1}, "(0/−1)": {"VASP_eV": 6.16, "dft_eV": 6.15, "difference_as_percent_of_the_gap": -0.1}}, "formation_energy_from_the_elements_in_mid_gap": {"VASP_eV": 0.34, "dft_eV": 0.34, "difference_as_percent": -0.3}, "search_by_charge": {"+1": "It found no state more than 0.05 eV lower.", "0": "It found no state more than 0.05 eV lower.", "−1": "It found no state more than 0.05 eV lower."}}, "g0w0": {"method": "Our DFT code ran G₀W₀ from r²SCAN, without spin–orbit coupling, on the host's own cell, with a k-mesh of 2×2×2, and on the defect's closed shells, with the supercell's 80 sites and one k-point. A closed shell's quasiparticle gives the level with the atoms held, and our own code corrects that for the cell's size, taking its charge as a point. VASP's energy of the relaxation that follows is added where an electron leaves, and subtracted where one arrives. A level that takes several electrons at once is the mean of its steps. These levels weren't converged in the cell's size or checked against measurements, and a d or f level can depend strongly on the functional from which G₀W₀ starts.", "host's_gap_eV": 7.38, "levels": {"(+1/0)": {"r²SCAN's_level_as_percent_of_HSE06's_gap": 80, "G₀W₀'s_level_above_its_valence_band_eV": 5.54, "as_percent_of_its_gap": 75, "steps": [{"from_charge": 1, "to_charge": 0, "G₀W₀'s_level_with_the_atoms_held_eV": 6.38, "r²SCAN's_relaxation_energy_eV": 0.85, "change_in_a_larger_supercell_eV": 0.01}]}, "(0/−1)": {"r²SCAN's_level_as_percent_of_HSE06's_gap": 98, "doubt": "Our DFT code warned of this quasiparticle, or it mixes several of r²SCAN's orbitals.", "G₀W₀'s_level_above_its_valence_band_eV": 6.83, "as_percent_of_its_gap": 92, "steps": [{"from_charge": -1, "to_charge": 0, "G₀W₀'s_level_with_the_atoms_held_eV": 6.2, "r²SCAN's_relaxation_energy_eV": 0.67, "change_in_a_larger_supercell_eV": -0.04}]}}}}, "HSE06": {"method": {"name": "HSE06 supercell at one k-point, with the atoms relaxed from where r²SCAN left them after a search in PBEsol, and corrected for its size, with r²SCAN's changes of energy in a larger supercell of 160 atoms", "program": "Our DFT code, after the semilocal runs in VASP 6.6.1, with our own scripts for the search, the relaxations and the size correction", "known_error": "As it's run here, against 33 measured levels of 4d and 5d metals on a site (21 in Si or Ge), this method was 0.12 eV off on average, or 10% of the gap (32% at worst), and mostly too high, where guessing mid-gap is 26% off. Any that it didn't find in the gap (6) count as at its edge. That passed our mark. As it's run here, 19 levels of single donors were 0.10 eV from measured ones on average, or 32% of their mean depth. It gave no value for 1 more, which may be the harder ones. The tests of the method as it's run here weren't blind: the calculation, and our rules for which values count, were refined after results on those cases had been seen, though nothing was fitted to them. With an earlier build of VASP, no larger supercell and the atoms held, a blind test missed our pass mark on 20 donors, whose depths were 0.13 eV from measured ones on average (59% of the mean depth)."}, "values": {"host_band_gap_eV": 6.28, "stable_charges": [1, 0, -1], "transition_levels": [{"charges": "+1/0", "above_valence_band_eV": 4.94, "below_conduction_band_eV": 1.34}, {"charges": "0/-1", "above_valence_band_eV": 6.24, "below_conduction_band_eV": 0.04}], "capture_of_a_carrier": {"charge_before": 0, "captures": "hole", "zero_phonon_line_eV": 4.94, "relaxation_energy_eV": 0.99, "mean_phonon_energy_meV": 74, "huang_rhys_factor": 13.3, "classical_barrier_to_nonradiative_capture_eV": 3.97, "emission_peak_if_radiative_eV": 3.96, "emission_width_at_300_K_eV": 0.67}}}, "DD-RSH-CAM": {"method": {"name": "DD-RSH-CAM supercell at one k-point, with the atoms relaxed from where r²SCAN left them after a search in PBEsol, and corrected for its size, with r²SCAN's changes of energy in a larger supercell of 160 atoms", "program": "Our DFT code, after the semilocal runs in VASP 6.6.1, with our own scripts for the search, the relaxations and the size correction", "known_error": "As it's run here, against 31 measured levels of 4d and 5d metals on a site (21 in Si or Ge), this method was 0.17 eV off on average, or 13% of the gap (32% at worst), and mostly too high, where guessing mid-gap is 25% off. Any that it didn't find in the gap (6) count as at its edge. That passed our mark. It gave no value for 2 more. As it's run here, 20 levels of single donors were 0.15 eV from measured ones on average, or 50% of their mean depth, and mostly too deep. The tests of the method as it's run here weren't blind: the calculation, and our rules for which values count, were refined after results on those cases had been seen, though nothing was fitted to them. With an earlier build of VASP, no larger supercell and the atoms held, a blind test missed our pass mark on 17 donors, whose depths were 0.19 eV from measured ones on average (79% of the mean depth)."}, "values": {"host_band_gap_eV": 8.08, "stable_charges": [1, 0, -1], "transition_levels": [{"charges": "+1/0", "above_valence_band_eV": 6.07, "below_conduction_band_eV": 2.01}, {"charges": "0/-1", "above_valence_band_eV": 7.56, "below_conduction_band_eV": 0.52}], "capture_of_a_carrier": {"charge_before": 0, "captures": "hole", "zero_phonon_line_eV": 6.07, "relaxation_energy_eV": 1.09, "mean_phonon_energy_meV": 76, "huang_rhys_factor": 14.4, "classical_barrier_to_nonradiative_capture_eV": 5.71, "emission_peak_if_radiative_eV": 4.98, "emission_width_at_300_K_eV": 0.71}}}}, "agreement": "The functionals r²SCAN, HSE06 and DD-RSH-CAM agree that this defect can turn positive (a donor level) or negative (an acceptor level), and that it is stable at a charge of +1, 0 and −1. A level counts here however deep it is, and needn't dope the crystal. Of the levels that can be compared, (+1/0) differs most: r²SCAN, HSE06 and DD-RSH-CAM put it 80%, 79% and 75% of the way up their gaps, and differ by 5% of the gap. These results aren't independent: the hybrids start from r²SCAN's structures and spins, or from each other's, and try no other charge, and r²SCAN takes HSE06's band edges.", "formation_energy_from_the_elements_in_mid_gap": {"about": "The guest comes from its element at 0 K, and any atom that it replaces returns to its own, so no compound limits their chemical potentials. The Fermi level is in the middle of HSE06's gap, and each method has its own lowest charge there. The elements have r²SCAN's structures and magnetic orders in each method, but for weak moments and moves worth under 0.05 eV, and any change that r²SCAN found in a larger supercell is added in each. Unless it's noted otherwise, the r²SCAN and rev-vdW-DF2 values are VASP's, shifted by our DFT code's difference from it on single points in r²SCAN. The HSE06 value comes from the same code and supercells as its levels, with no dispersion forces. The rev-vdW-DF2 value comes from single points in VASP on r²SCAN's structures and spins, at each charge within 0.5 eV of the lowest in r²SCAN. HSE06's and rev-vdW-DF2's formation energies haven't been checked against measurements. HSE06's value rests on elemental Y and Zr, and a hybrid is poorly suited to a metal with partly filled d bands.", "r²SCAN": {"program": "VASP, shifted towards our DFT code", "charge": 1, "energy_eV": 0.34}, "HSE06": {"program": "our DFT code", "charge": 1, "energy_eV": 0.41, "by_charge_with_fermi_level_at_valence_band_top_eV": {"+1": -2.74, "0": 2.21, "−1": 8.45}}, "rev-vdW-DF2": {"program": "VASP, shifted towards our DFT code", "charge": 1, "energy_eV": 0.38}, "agreement": {"on_the_sign": "they agree", "spread_eV": 0.07, "spread_as_percent_of_the_mean_size": 19}}, "explaining_quantities": {"about": "These are for the first supercell, and the charges that came out stable, except those whose energy is only an estimate. Each functional relaxes from the last one's structure, and stops once it's predicted to gain under 8 meV more (16 in r²SCAN, after its first step), so distances may be a few hundredths of an Å off its own minimum, or still the last one's. One k-point can split bonds that should be equal, by as much as 6% for a soft centre in a narrow gap, and so a splitting of that size doesn't show a real distortion. A guest's move off its site may be false too. Orbitals are Kohn–Sham ones at the supercell's one k-point, which misses the band edges, and count from that functional's own valence-band top with no correction for the cell's charge, so they aren't transition levels. The nearest atoms needn't all be bonded.", "host_band_edges_on_r²SCAN's_structure_with_the_mean_potentials_aligned": {"r²SCAN": {"valence_band_top_eV": 0.0, "conduction_band_bottom_eV": 5.12}, "HSE06": {"valence_band_top_eV": -0.83, "conduction_band_bottom_eV": 5.42}}, "host_static_permittivity_in_r²SCAN_principal_values": [11.2, 11.2, 11.2], "r²SCAN": {"moments_and_shares": "within VASP's atomic spheres", "nearest_atoms_of_the_replaced_atom_Å": {"O": [2.31, 2.31, 2.31, 2.31, 2.44, 2.44, 2.44, 2.44]}, "by_charge": {"+1": {"nearest_atoms_Å": {"O": [2.18, 2.19, 2.19, 2.2, 2.34, 2.34, 2.36, 2.36]}, "guest_off_its_site_Å": 0.02, "largest_move_of_a_host_atom_Å": 0.13, "the_cell's_moment_μB": 0, "highest_filled_orbital": {"eV": -0.12, "percent_on_the_guest": 0}, "lowest_empty_orbital": {"eV": 4.43, "percent_on_the_guest": 77}}, "0": {"nearest_atoms_Å": {"O": [2.27, 2.27, 2.27, 2.27, 2.41, 2.41, 2.41, 2.41]}, "guest_off_its_site_Å": 0.0, "largest_move_of_a_host_atom_Å": 0.05, "the_cell's_moment_μB": 1, "moment_on_the_guest_μB": 0.6, "highest_filled_orbital": {"eV": 4.18, "percent_on_the_guest": 76}, "lowest_empty_orbital": {"eV": 5.32, "percent_on_the_guest": 13}}, "-1": {"nearest_atoms_Å": {"O": [2.3, 2.3, 2.31, 2.31, 2.42, 2.42, 2.45, 2.45]}, "guest_off_its_site_Å": 0.03, "largest_move_of_a_host_atom_Å": 0.11, "the_cell's_moment_μB": 0, "highest_filled_orbital": {"eV": 4.87, "percent_on_the_guest": 55}, "lowest_empty_orbital": {"eV": 5.42, "percent_on_the_guest": 2}}}}, "HSE06": {"moments_and_shares": "Hirshfeld's and Voronoi's, in our DFT code", "nearest_atoms_of_the_replaced_atom_Å": {"O": [2.3, 2.3, 2.31, 2.31, 2.44, 2.44, 2.44, 2.44]}, "by_charge": {"+1": {"nearest_atoms_Å": {"O": [2.18, 2.18, 2.18, 2.18, 2.34, 2.34, 2.35, 2.35]}, "guest_off_its_site_Å": 0.0, "largest_move_of_a_host_atom_Å": 0.12, "the_cell's_moment_μB": 0, "highest_filled_orbital": {"eV": -0.13, "percent_on_the_guest": 0}, "lowest_empty_orbital": {"eV": 5.71, "percent_on_the_guest": 55}}, "0": {"nearest_atoms_Å": {"O": [2.26, 2.26, 2.26, 2.26, 2.41, 2.41, 2.41, 2.41]}, "guest_off_its_site_Å": 0.0, "largest_move_of_a_host_atom_Å": 0.05, "the_cell's_moment_μB": 1, "moment_on_the_guest_μB": 0.67, "highest_filled_orbital": {"eV": 4.55, "percent_on_the_guest": 60}, "lowest_empty_orbital": {"eV": 6.51, "percent_on_the_guest": 8}}, "-1": {"nearest_atoms_Å": {"O": [2.29, 2.29, 2.33, 2.33, 2.41, 2.41, 2.48, 2.48]}, "guest_off_its_site_Å": 0.06, "largest_move_of_a_host_atom_Å": 0.13, "the_cell's_moment_μB": 0, "highest_filled_orbital": {"eV": 5.45, "percent_on_the_guest": 44}, "lowest_empty_orbital": {"eV": 6.58, "percent_on_the_guest": 1}}}}, "DD-RSH-CAM": {"moments_and_shares": "Hirshfeld's and Voronoi's, in our DFT code", "nearest_atoms_of_the_replaced_atom_Å": {"O": [2.3, 2.3, 2.3, 2.3, 2.46, 2.46, 2.46, 2.46]}, "by_charge": {"+1": {"nearest_atoms_Å": {"O": [2.17, 2.17, 2.17, 2.17, 2.35, 2.35, 2.36, 2.36]}, "guest_off_its_site_Å": 0.0, "largest_move_of_a_host_atom_Å": 0.13, "the_cell's_moment_μB": 0, "highest_filled_orbital": {"eV": -0.13, "percent_on_the_guest": 0}, "lowest_empty_orbital": {"eV": 7.59, "percent_on_the_guest": 53}}, "0": {"nearest_atoms_Å": {"O": [2.26, 2.26, 2.26, 2.26, 2.43, 2.43, 2.43, 2.43]}, "guest_off_its_site_Å": 0.0, "largest_move_of_a_host_atom_Å": 0.05, "the_cell's_moment_μB": 1, "moment_on_the_guest_μB": 0.7, "highest_filled_orbital": {"eV": 4.9, "percent_on_the_guest": 64}, "lowest_empty_orbital": {"eV": 8.34, "percent_on_the_guest": 5}}, "-1": {"nearest_atoms_Å": {"O": [2.24, 2.24, 2.35, 2.35, 2.36, 2.36, 2.59, 2.59]}, "guest_off_its_site_Å": 0.19, "largest_move_of_a_host_atom_Å": 0.17, "the_cell's_moment_μB": 0, "highest_filled_orbital": {"eV": 5.99, "percent_on_the_guest": 45}, "lowest_empty_orbital": {"eV": 8.4, "percent_on_the_guest": 0}}}}}, "structure": {"host": {"relaxed_in": "r²SCAN", "relaxed_by": "our DFT code", "cell": {"a": 12.01}, "sites": [["Y", "24c", 0.125, 0, 0.25], ["Al", "16a", 0, 0, 0], ["Al", "24d", 0.375, 0, 0.25], ["O", "96h", 0.0307, 0.0504, 0.649]], "starting_structure": "a measured one from the Crystallography Open Database"}, "defect_in_r²SCAN": {"supercell_vectors_Å": [[6.005, 6.005, -6.005], [6.005, 6.005, 6.005], [6.005, -6.005, -6.005]], "the_16_nearest_atoms_from_the_guest_by_charge_Å": {"+1": [["O", -1.77, -0.54, 1.16], ["O", 1.78, -1.16, 0.54], ["O", -1.76, 0.57, -1.18], ["O", 1.77, 1.18, -0.57], ["O", -0.3, -2.29, -0.38], ["O", 0.31, 0.39, 2.29], ["O", 0.31, -0.35, -2.31], ["O", -0.3, 2.31, 0.35], ["Al", -2.98, 0.01, -0.01], ["Al", 2.99, 0.01, -0.01], ["Al", -1.49, 0.02, 2.99], ["Al", 1.5, -2.99, -0.02], ["Al", -1.49, 0.01, -3.02], ["Al", 1.49, 3.02, -0.01], ["Al", -1.5, -2.97, -1.52], ["Al", 1.51, 1.52, 2.97]], "0": [["O", 1.84, -1.2, 0.57], ["O", -1.84, -0.57, 1.2], ["O", 1.84, 1.2, -0.57], ["O", -1.84, 0.57, -1.2], ["O", 0.29, 0.4, 2.36], ["O", -0.29, -2.36, -0.4], ["O", 0.29, -0.4, -2.36], ["O", -0.29, 2.36, 0.4], ["Al", 3.0, 0.0, 0.0], ["Al", -3.0, 0.0, 0.0], ["Al", 1.5, -3.0, -0.02], ["Al", -1.5, 0.02, 3.0], ["Al", 1.49, 3.0, 0.01], ["Al", -1.5, -0.01, -3.0], ["Y", 1.49, -1.48, 2.97], ["Y", -1.49, -2.97, 1.48]], "-1": [["O", 1.89, 1.19, -0.54], ["O", -1.89, 0.53, -1.19], ["O", 1.87, -1.23, 0.58], ["O", -1.87, -0.58, 1.23], ["O", 0.27, -0.46, -2.36], ["O", -0.27, 2.36, 0.46], ["O", 0.27, 0.4, 2.4], ["O", -0.28, -2.4, -0.4], ["Al", 3.01, -0.02, 0.03], ["Al", -3.02, -0.03, 0.02], ["Al", 1.5, 2.98, 0.05], ["Al", -1.5, -0.05, -2.98], ["Al", 1.49, -3.02, 0.0], ["Al", -1.5, 0.0, 3.02], ["Y", 1.44, 1.46, -2.89], ["Y", -1.45, 2.89, -1.46]]}}}, "notes": {"on all the methods": ["Charges from +1 to −1 were calculated, in a supercell of 80 atoms whose images lie 10.4 Å apart. There, at one mean-value k-point, away from Γ, VASP relaxed 23 defect structures with PBEsol, and then, with r²SCAN, the best at each charge that the defect held. A relaxation stops, often at its first step in the second functional, once it is predicted to gain under 4 meV more in the first or 8 meV in the second (16 after its first step), and that gain is counted. One that runs out of steps may have up to 50 meV left. The size correction (after Kumagai and Oba) uses a static permittivity of 11.2. Of the structures in PBEsol, 12 began from random distortions, at charges of +1, 0 and −1. Where PBEsol left other forms near the best there, the lowest few were relaxed in r²SCAN too. That stage found no clearly lower state that is counted.", "Only the nearest neighbours are listed, so longer bonds may be left out.", "Every value leaves out spin–orbit coupling, which in r²SCAN hardly changes the host's gap.", "The host was relaxed with its symmetry kept. On a coarser k-mesh that both codes took, VASP's gap with the supercell's PAW files differs from our DFT code's in HSE06 by +0.012 eV (+0.2%).", "DD-RSH-CAM's share of exact exchange comes from the electronic permittivity in r²SCAN, and wasn't made self-consistent. Fitted to the screening in the random-phase approximation on r²SCAN's bands, its inverse range is 1.45 Å⁻¹.", "The search can still miss a lower structure. In 91 settled defects of a random sample, twelve further random starting structures at each charge that they held lowered the least energy at some Fermi level by over 0.1 eV in 11, in r²SCAN's first supercell. The median of those falls was 0.4 eV (17% of the gap), and the largest 1.9 eV. Counting unstable charges too, 27 of 424 states fell by over 0.1 eV. This record's values include no such further random structures.", "To scale any error here, 0.1 eV is 1.6% of this crystal's gap in HSE06. The tests and other runs of ours that the methods' notes cite mostly used earlier builds of the programs."], "on r²SCAN": ["Aligned by the mean electrostatic potential, HSE06's valence-band top lies 0.83 eV below r²SCAN's, and its conduction-band bottom 0.31 eV above r²SCAN's, whose gap is 5.12 eV with the supercell's settings. Unless it is said below, a deep level stays put while those edges move, so its depth changes by that edge's shift.", "With r²SCAN, VASP also relaxed the states that are stable or nearly so in a larger supercell, of 160 atoms whose images lie 12.0 Å apart, and corrected them likewise. That changed their energies by −0.02 eV at +1, −0.01 eV at 0 and −0.06 eV at −1. The results include those changes, while the structures and the relaxation that follows a capture are the first cell's. Any other charge takes the change of the nearest one that was repeated. Counting from the valence-band top, the first cell alone gave (+1/0) at 4.97 eV; (0/−1) at 6.20 eV.", "At a charge of +1, it has 8 O at 2.18 to 2.36 Å, where Y had 8 O at 2.31 to 2.44 Å. At a charge of 0, with one unpaired electron and 82% of the atoms' spin on one Zr, it has 8 O at 2.27 to 2.41 Å, where Y had 8 O at 2.31 to 2.44 Å. At a charge of −1, it has 8 O at 2.30 to 2.45 Å, where Y had 8 O at 2.31 to 2.44 Å.", "At a charge of 0 the defect can capture a hole from the valence-band top, which frees 4.97 eV. The atoms then move, by 1.4 amu^½ Å in mass-weighted distance, and give 0.95 eV to phonons, so the emission peaks at 4.02 eV. Of that relaxation, 0.42 eV is the correction for the cell's size, mostly for the ions' polarisation beyond it. The motion and its forces are only those within the cell. By the forces that set off that motion, the phonons' mean energy is 73 meV, and so the Huang–Rhys factor is 13. That makes the band 0.62 eV wide at half its height in the cold, and 0.66 eV at 300 K. The two states' parabolas cross 4.3 eV up, which is the classical barrier to capture without light. Any error in HSE06's gap passes into these energies. Stiff modes rule the phonons' mean energy, so the Huang–Rhys factor is a lower bound. This isn't the light of a transition within Zr's own d or f shells, which wasn't calculated. The hole is taken from its band's edge, though by this method it first traps itself in this crystal, by 0.66 eV, which would lower the zero-phonon line by as much. In our tests of an earlier version of this method in GaN, emission peaks were 0.15 to 0.9 eV too low, or 4 to 26% of its gap.", "Where Zr has a partly filled d or f shell, its levels are less sure, since r²SCAN misplaces such a shell.", "O₂ is taken as no richer than at 1000 K and 1 bar, and all else is at 0 K. With the Fermi level less than 4.21 eV above the valence-band top its energy is below zero, so it would form until it had pushed the Fermi level back.", "The level (0/−1) lies inside r²SCAN's own conduction band, and would leave the gap if it moved with that edge to HSE06's. The level (0/−1) lies so near the conduction-band bottom that the charge −1 may not be stable. By this method, the last electron at a charge of −1 is bound hardly more deeply, if at all, than one that traps itself in the perfect crystal, which gains perhaps 0.25 eV with its self-interaction avoided. So it may belong or pass to the host, and that charge may not be stable. HSE06 often makes so wide a gap too narrow, by a few tenths of an eV or, in the widest, by over 2 eV, so levels may lie further from one edge or both than is given, and one just inside the true gap may be missed. The edges' error also passes into the formation energies of charged states, and of those with a shallow or localised carrier.", "The chemical potentials rest on energies at 0 K in r²SCAN, by our DFT code, of the elements, the host and any competing phases, each relaxed within its symmetry and searched for lower magnetic states in small cells. Those phases were picked from lists of known and predicted crystals by earlier calculations and learned potentials' estimates, so one may have been missed. Unmeasured cells that seem to be only the host with a little of the guest weren't counted."], "on HSE06": ["Our DFT code then relaxed the perfect cell and three of the defect's structures in HSE06, on the same lattice. The perfect cell's atoms moved by up to 0.01 Å, which gained 0.02 eV, and the defect's structures were given the same moves beforehand. The valence-band top and the gap of 6.28 eV are HSE06's by our DFT code for the crystal's own cell, whose atoms were relaxed likewise, but on a k-mesh and with its symmetry kept. That widened the gap by 0.03 eV.", "At each structure's end our DFT code searched for a lower electronic state, with the net spin free. The atoms were held in that search, so it can miss a state that is lower only once they have moved. For the states that count it found none more than 0.03 eV lower.", "With r²SCAN, VASP also relaxed the states that are stable or nearly so in a larger supercell, of 160 atoms whose images lie 12.0 Å apart, and corrected them likewise. That changed their energies by −0.02 eV at +1, −0.01 eV at 0 and −0.06 eV at −1. HSE06 wasn't run in that cell, and its energies at those charges are given the same changes. Any other charge takes the change of the nearest one that was repeated.", "As the Fermi level rises through the gap, the defect's charge goes from +1 to 0, then −1. (+1/0) lies 4.94 eV above the valence-band top and 1.34 eV below the conduction-band bottom. (0/−1) lies 6.24 eV above the valence-band top and 0.04 eV below the conduction-band bottom.", "Counting from the valence-band top, the study from r²SCAN's energies, in HSE06's gap of 6.25 eV on r²SCAN's structure, has (+1/0) at 4.97 eV; (0/−1) at 6.15 eV.", "At a charge of +1, it has 8 O at 2.18 to 2.35 Å, where Y had 8 O at 2.30 to 2.44 Å. At a charge of 0, with one unpaired electron and 67% of the atoms' spin on one Zr, it has 8 O at 2.26 to 2.41 Å, where Y had 8 O at 2.30 to 2.44 Å. At a charge of −1, it has 8 O at 2.29 to 2.48 Å, where Y had 8 O at 2.30 to 2.44 Å.", "The defect's own relaxation in HSE06 gained 0.01 eV at +1, 0.01 eV at 0 and 0.02 eV at −1.", "At a charge of 0 the defect can capture a hole from the valence-band top, which frees 4.94 eV. The atoms then move, by 1.4 amu^½ Å in mass-weighted distance, and give 0.99 eV to phonons, so the emission peaks at 3.96 eV. Of that relaxation, 0.43 eV is the correction for the cell's size, mostly for the ions' polarisation beyond it. The motion and its forces are only those within the cell. By the forces that set off that motion, the phonons' mean energy is 74 meV, and so the Huang–Rhys factor is 13. That makes the band 0.64 eV wide at half its height in the cold, and 0.67 eV at 300 K. The two states' parabolas cross 4.0 eV up, which is the classical barrier to capture without light. Any error in HSE06's gap passes into these energies. Stiff modes rule the phonons' mean energy, so the Huang–Rhys factor is a lower bound. This isn't the light of a transition within Zr's own d or f shells, which wasn't calculated. This hybrid's light, as it's calculated here, wasn't checked against measurement.", "Where Zr has a partly filled d or f shell, its levels are less sure, since its starting structures and spins come from semilocal functionals, and a hybrid too can misplace such a shell.", "The level (0/−1) lies so near the conduction-band bottom that the charge −1 may not be stable. In the study in r²SCAN, the last electron at a charge of −1 is bound hardly more deeply, if at all, than one that traps itself in the perfect crystal, which gains perhaps 0.25 eV with its self-interaction avoided. So it may belong or pass to the host, and that charge may not be stable. HSE06 often makes so wide a gap too narrow, by a few tenths of an eV or, in the widest, by over 2 eV, so levels may lie further from one edge or both than is given, and one just inside the true gap may be missed."], "on DD-RSH-CAM": ["Our DFT code then relaxed the perfect cell and three of the defect's structures in DD-RSH-CAM, on the same lattice. The perfect cell's atoms moved by up to 0.02 Å, which gained 0.08 eV, and the defect's structures were given the same moves beforehand. The valence-band top and the gap of 8.08 eV are DD-RSH-CAM's by our DFT code for the crystal's own cell, whose atoms were relaxed likewise, but on a k-mesh and with its symmetry kept. That widened the gap by 0.01 eV. DD-RSH-CAM's share of exact exchange falls from 100% at short range to 29% at long range, which is the inverse of the crystal's electronic permittivity, and is half way between at 0.3 Å.", "At each structure's end our DFT code searched for a lower electronic state, with the net spin free. The atoms were held in that search, so it can miss a state that is lower only once they have moved. For the states that count it found none more than 0.03 eV lower.", "With r²SCAN, VASP also relaxed the states that are stable or nearly so in a larger supercell, of 160 atoms whose images lie 12.0 Å apart, and corrected them likewise. That changed their energies by −0.02 eV at +1, −0.01 eV at 0 and −0.06 eV at −1. DD-RSH-CAM wasn't run in that cell, and its energies at those charges are given the same changes. Any other charge takes the change of the nearest one that was repeated.", "As the Fermi level rises through the gap, the defect's charge goes from +1 to 0, then −1. (+1/0) lies 6.07 eV above the valence-band top and 2.01 eV below the conduction-band bottom. (0/−1) lies 7.56 eV above the valence-band top and 0.52 eV below the conduction-band bottom.", "Counting from the valence-band top, the study from r²SCAN's energies, in HSE06's gap of 6.3 eV, has (+1/0) at 4.97 eV; (0/−1) at 6.15 eV. That puts (+1/0) 1.28 eV and (0/−1) 0.10 eV below HSE06's conduction-band bottom.", "At a charge of +1, it has 8 O at 2.17 to 2.36 Å, where Y had 8 O at 2.30 to 2.46 Å. At a charge of 0, with one unpaired electron and 71% of the atoms' spin on one Zr, it has 8 O at 2.26 to 2.43 Å, where Y had 8 O at 2.30 to 2.46 Å. At a charge of −1, it has 8 O at 2.24 to 2.59 Å, where Y had 8 O at 2.30 to 2.46 Å.", "The defect's own relaxation in DD-RSH-CAM gained 0.02 eV at +1, 0.01 eV at 0 and 0.08 eV at −1.", "At a charge of 0 the defect can capture a hole from the valence-band top, which frees 6.07 eV. The atoms then move, by 1.4 amu^½ Å in mass-weighted distance, and give 1.09 eV to phonons, so the emission peaks at 4.98 eV. Of that relaxation, 0.45 eV is the correction for the cell's size, mostly for the ions' polarisation beyond it. The motion and its forces are only those within the cell. By the forces that set off that motion, the phonons' mean energy is 76 meV, and so the Huang–Rhys factor is 14. That makes the band 0.68 eV wide at half its height in the cold, and 0.71 eV at 300 K. The two states' parabolas cross 5.7 eV up, which is the classical barrier to capture without light. Any error in DD-RSH-CAM's gap passes into these energies. Stiff modes rule the phonons' mean energy, so the Huang–Rhys factor is a lower bound. This isn't the light of a transition within Zr's own d or f shells, which wasn't calculated. This hybrid's light, as it's calculated here, wasn't checked against measurement.", "Where Zr has a partly filled d or f shell, its levels are less sure, since its starting structures and spins come from semilocal functionals, and a hybrid too can misplace such a shell.", "In the study in r²SCAN, the last electron at a charge of −1 is bound hardly more deeply, if at all, than one that traps itself in the perfect crystal, which gains perhaps 0.25 eV with its self-interaction avoided. So it may belong or pass to the host, and that charge may not be stable. In our tests on oxides of Zn, Cd or main-group metals, DD-RSH-CAM's gap was usually wider than the measured one, in nine of them by 0.7 eV on average. So this gap may be too wide, and levels may lie nearer one edge or both than is given."]}, "run_times": ["HSE06 single point, with a search for lower states, in our DFT code, 2 runs (80 atoms): 205 to 283 s each on 8 vCPUs (AMD EPYC, Intel Xeon).", "HSE06 relaxation, with a search for lower states, in our DFT code, 4 runs (80 atoms): 130 to 2,153 s each on 8 vCPUs (AMD EPYC, Intel Xeon).", "HSE06 band edges of the host in our DFT code (80 atoms): 66 s on 16 vCPUs (AMD EPYC).", "HSE06 relaxation of the host's own cell in our DFT code (80 atoms): 94 s on 8 vCPUs (AMD EPYC).", "HSE06 band edges of the host in our DFT code (80 atoms): 434 s on 8 vCPUs (Intel Xeon).", "DD-RSH-CAM single point, with a search for lower states, in our DFT code, 2 runs (80 atoms): 325 to 426 s each on 8 vCPUs (AMD EPYC, Intel Xeon).", "DD-RSH-CAM relaxation, with a search for lower states, in our DFT code, 4 runs (80 atoms): 237 to 6,422 s each on 8 vCPUs (AMD EPYC, Intel Xeon).", "DD-RSH-CAM band edges of the host in our DFT code (80 atoms): 80 s on 16 vCPUs (AMD EPYC).", "DD-RSH-CAM relaxation of the host's own cell in our DFT code (80 atoms): 570 s on 8 vCPUs (Intel Xeon).", "DD-RSH-CAM band edges of the host in our DFT code (80 atoms): 540 s on 8 vCPUs (Intel Xeon).", "HSE06 single point of a reference in our DFT code, 2 runs (2 atoms): 32 to 41 s each on 8 vCPUs (AMD EPYC).", "r²SCAN single point, with a search for lower states, in our DFT code, 4 runs (80 atoms): 51 to 170 s each on 8 vCPUs (Intel Xeon).", "r²SCAN single point of a reference in our DFT code, 2 runs (2 atoms): 8 to 11 s each on 8 vCPUs (AMD EPYC, Intel Xeon).", "G₀W₀ of the host in our DFT code (80 atoms): 156 s on 16 vCPUs (Intel Xeon).", "G₀W₀ of a doped supercell in our DFT code, 2 runs (80 atoms): 42 to 61 s each on 16 vCPUs (AMD EPYC, Intel Xeon)."]}